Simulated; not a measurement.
{"formula": "Sc4Pd3Pt2", "space_group": "C2/m", "property": "electric field gradients and quadrupole couplings", "method": {"name": "r²SCAN", "program": "our DFT code", "known_error": "These runs use's own PAW data, which differ from the ground state's."}, "notes": ["The gradients are for atoms at rest. Vzz is the tensor's principal value of largest size. A coupling is the size of eQVzz/h, for the isotope's tabulated quadrupole moment Q (Stone, IAEA, INDC(NDS)-0833, 2021). A site's number counts its element's sites in the structure's order.", "Spin–orbit coupling is left out, which can move the gradients at and beside Pt. In our tests it moved some heavy elements' by next to nothing, and Bi's in Bi₂Se₃ by over half.", "We haven't compared a gradient at Pt with measurement, so the known error doesn't cover it."], "structure": {"cell": {"a": 8.407, "b": 4.315, "c": 8.67, "beta": 97.32}, "sites": [["Sc", "4i", 0.0324, 0, 0.3357], ["Sc", "4i", 0.3429, 0, 0.114], ["Pd", "2a", 0, 0, 0], ["Pd", "4i", 0.3416, 0, 0.4405], ["Pt", "4i", 0.3158, 0, 0.788]], "relaxed_in": "r²SCAN", "starting_structure": "a calculated one from the Alexandria database"}, "values": {"sites": {"Sc1": {"Vzz_1e21_V_per_m2": 2.38, "asymmetry": 0.11, "isotope": "45Sc", "quadrupole_coupling_size_MHz": 12.7, "highest_NQR_line_MHz": 2.71}, "Sc2": {"Vzz_1e21_V_per_m2": -1.73, "asymmetry": 0.25, "isotope": "45Sc", "quadrupole_coupling_size_MHz": 9.2, "highest_NQR_line_MHz": 1.96}, "Pd1": {"Vzz_1e21_V_per_m2": -5.01, "asymmetry": 0.55, "isotope": "105Pd", "quadrupole_coupling_size_MHz": 80.0, "highest_NQR_line_MHz": 22.8}, "Pd2": {"Vzz_1e21_V_per_m2": 1.23, "asymmetry": 0.16, "isotope": "105Pd", "quadrupole_coupling_size_MHz": 19.6, "highest_NQR_line_MHz": 5.85}, "Pt": {"Vzz_1e21_V_per_m2": -14.2, "asymmetry": 0.32, "Vzz_axis": "at 88° to its shortest bond (to Sc)"}}}, "ground_state": {"method": "r²SCAN", "program": "our DFT code", "energy_above_hull_meV_per_atom": 72, "magnetic_order": "none"}, "notes_on_the_results": {"notes": ["By Löwdin's projections in our DFT code, Pt's d orbitals hold 9.03 electrons, and dxy + dx²−y² − (dxz + dyz)/2 − dz² is −0.02, with z along the axis of Vzz. These counts move charge from anions to cations, so they compare only between sites with like neighbours, and to about 0.03 electron. A positive imbalance makes Vzz more positive, but uneven p orbitals, which aren't counted, often outweigh it.", "The gradient at Pd1, Pd2 and Pt is what is left of large parts that cancel. In our repeats of gradients over 0.3 × 10²¹ V/m² that passed our other checks, our DFT code's and VASP's sizes differed by over a quarter at 3 of 36 sites of Pd.", "At Sc1, Sc2, Pd1 and Pd2, a coarser mesh of k-points may change the gradient by up to a quarter, or by 0.04 × 10²¹ V/m² where it is small."]}, "run_times": {"this_property": ["Our DFT code, r²SCAN single point with electric field gradients (9 atoms, 2,800 k-points): 1.7 min on 16 vCPUs (Intel Xeon).", "Our DFT code, r²SCAN single point with electric field gradients on a coarser k-mesh as a check (9 atoms, 1,296 k-points): 3.7 min on 4 vCPUs (Intel Xeon).", "Our DFT code, r²SCAN single point (9 atoms, 576 k-points): 21 s on 16 vCPUs (Intel Xeon).", "Together these used 48 vCPU-minutes."]}}